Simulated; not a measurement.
{"film": "amorphous In–Sc oxide (In:Sc = 5:1)", "defect": "one added H", "series": "Added H atoms in amorphous In–Sc oxide (In:Sc = 5:1), from site to site", "method": "Plane-wave PAW DFT in our DFT code, at the one k-point (¼, ¼, ¼) and at the film's own fixed lattice. r²SCAN found the structures, with the middle of a smooth cutoff at 330 eV in the searches and then at 540 eV. HSE06, DD-PBE0 and HISS are single points at those structures, at 510 eV. DD-PBE0 has 1/ε∞ = 0.246 of exact exchange, by the film's calculated ε∞, and HISS is a double range-separated hybrid. An even number of electrons was relaxed without spin, and then tested for a lower magnetic state in r²SCAN, but in the hybrids only at saddles with a narrow gap. \"HSE06, relaxed\" is no single point, but has each structure converged again in HSE06. At each charge DFT relaxed starting structures about the site, and for a full shell that stayed there a learned potential proposed more. The lowest form at the site was taken, which needn't be the lowest in the cell. Where hops were searched, it then settled, step by step, into any lower minimum that it reaches with its electrons kept, either over less than 0.2 eV or, if that minimum is no hop away, by a way no higher than its lowest hop. Values are for the settled form unless they say otherwise. H was searched throughout one sphere, of radius 3.5 Å about an O, so its forms lie at different places. At +1 it's a hydroxyl. At −1 it was searched as H⁻ on metal, and separately as a hydroxyl beside two electrons that metals trap within 4.2 Å of the H, and a level takes the lower of those in each method unless it says otherwise. That second search mostly began by drawing two metals together as the O between them made way, or by making room for a lone pair on any Sn, Sb or Ge. It had no learned potential, hops or settling, so how fast its form arises is unknown, and charge 0 wasn't started from it. A formation energy has the Fermi level at the conduction edge, counts O from ½O₂ and H from ½H₂ at rest, and has Kumagai and Oba's correction for a charge's images. A level (q/q′) is the Fermi level at which those charges tie. Levels are counted from the same method's conduction edge in the perfect cell, with its atoms at rest, so a negative one is in the gap and a positive one in the band. That edge is at Γ, from a 2×2×2 mesh. Electrons that spread over more than a quarter of the atoms are the band's, and give no value. Atoms' shares and charges, lengths and harmonic wavenumbers are r²SCAN's. A free energy adds the ideal gas and three modes for each atom that comes or goes, and no other change in the film's vibrations or edges. To see whether the glass itself had relaxed, each full shell's form was undone, with any missing O put back in the best of up to 25 holes. A form one hop away wasn't, and may include such a gain. It's the end of one of the lowest few hops, and others may end lower. A metal counts as bonded to O and to H within 2.65 and 2.45 Å for In and 2.7 and 2.5 Å for Sc. A bond to O is broken or made if it passes that by 0.15 Å on both sides. Coordinates are in Å from the O, the vacant site, the H or the middle of two H.", "film's_making": "The film is modelled by 6 cubic and periodic cells of 150 atoms, with no surface and no hydrogen of their own. They're fully oxidised (In at +3, Sc at +3), so no cation dopes them, and they have no carriers. A learned potential cooled each from a melt, at 30 K/ps from 1,900 to 700 K, at no pressure. Its cations began mixed at random, and cells so small can't show whether they would separate. 2 more of this film's cells were dropped for beginning to crystallise. r²SCAN relaxed the cells to zero pressure, though a cube keeps a shear stress, mostly of 1 to 2 GPa, and aged them: it put a vacancy (neutral, and +2) or a proton at each O, or a hydride beside each metal atom, relaxed, undid that and relaxed again, and kept forms that were over 0.04 eV lower with no O–O or metal–metal bond. A wider search can still find lower ones. A sputtered or ALD film isn't made so, and its structure may differ.", "known_errors": "A random sample of defects was repeated, across some tens of amorphous oxides of In or Sn with various other cations. At the same structures, 34 r²SCAN levels differed in VASP by 0.03 eV, and 70 formation energies by 0.05 (root mean squares; 2 and 4% of the gap). From each method's conduction edge, 136 levels lay on average 0.53 eV higher in r²SCAN than in the RPA with G₀W₀'s edge, and 0.38 higher in HSE06 (20 and 14% of G₀W₀'s gap). DD-PBE0's and HISS's differed from the RPA's by 2 and 4% of it (root mean squares), though their gaps are 19 and 23% wider. None of those was a one-electron level, or that of a hydroxyl's own search. At 16 sites in ten oxides with other cations than In, Ga and Zn, about 50% more starts were added to r²SCAN's search for a hydroxyl at −1. Fourteen kept their energy within 0.05 eV. One came out 0.09 eV higher, and one 0.74 lower, which lowers its level by about a third of r²SCAN's gap. The following tests are of the same methods in amorphous In–Ga–Zn oxides. At 34 sites r²SCAN's search was repeated with twice the effort and another seed. Of their 60 forms, 49 kept their energy within 0.05 eV. Seven came out lower, by up to 0.4 eV (about 30% of r²SCAN's gap), and four higher, by up to 0.75. Forms in five compositions were relaxed again in cells eight times as large, in r²SCAN at the lower cutoff and with no new search. Some bare vacancies then gave their electrons to the band, and fell by 0.4 to 1.5 eV (30% of r²SCAN's gap or more), so the small cell can hold forms that a film wouldn't. They were all three neutral ones whose filled level lay within 0.3 eV of the conduction edge, three of 13 from there to 0.7, and seven of nine at +1 within 0.6, but none of 13 deeper forms. With electrons kept at the defect, 39 levels moved by 0.05 eV (root mean square; 4% of that gap), and 81 formation energies by 0.06, but 20 others, in which more than five atoms move over 0.5 Å, by 0.18 (15%). Those tests were made before the hydroxyl was searched at −1. With about twice the starts its energy stayed within 0.05 eV at 17 of 24 sites, fell at six, by up to 0.3 eV (about 25% of r²SCAN's gap), and rose at one, by 0.4. A site then also starts from the whole cell's other minima, which lowered about one in eight, by a median of 0.3 eV and up to 1.2. Others may be missed by as much. In cells eight times as large, 20 forms with two electrons trapped beside one H were relaxed again too. Five of the nine whose filled level lay over r²SCAN's conduction edge or within 0.3 eV of it gave them to the band, but none of 11 deeper ones. With their electrons kept, their levels moved by 0.05 eV (root mean square; 3% of r²SCAN's gap). With the hydroxyl, 13 r²SCAN levels differed in VASP by 0.02 eV (2% of the gap), and 11 lay on average 0.57 eV over the RPA's, HSE06's 0.36 over, DD-PBE0's 0.04 under and HISS's 0.06 over (19, 12, 1 and 2% of G₀W₀'s gap). The correction for images puts its whole charge at the H, which by a model of two point charges lowers its level by about 0.02 eV.", "lab_check": "Nothing that this method gives for defects in this film has been checked against measurements. Against six measured amorphous oxides with Sn or Mg, HSE06's gaps were on average 31% too narrow, and HISS's and DD-PBE0's 12 and 15% off (root mean squares). What follows is of the same method in oxides of In, Ga and Zn alone. We found no measured thermodynamic level or formation energy of this defect in an amorphous film, so those and their trends with composition are unchecked. r²SCAN and HSE06 make H a shallow donor in crystalline ZnO, In₂O₃ and β-Ga₂O₃, as H or muonium is observed to be, while DD-PBE0 and HISS put its (+1/−1) level 0.3 eV under β-Ga₂O₃'s conduction edge. In dense amorphous InGaZnO₄ each method makes the lowest H⁺ stabler than the lowest H⁻ up to the conduction edge, in all eight cells, and in HSE06 no neutral atom was stable at any of 58 sites, as measured carriers and muons imply. A hydroxyl beside two trapped electrons, which was searched after that check, is stabler than the cell's lowest H⁺ at the edge in one of them in DD-PBE0 and HISS, and in none in r²SCAN or HSE06. With no bar set, H⁻'s filled level there (at the 50 or so sites where it stood out from the valence band) was on average 27% shallower in HSE06 than a measured state that grows with H but may be OH's, and 3 to 6% deeper in HISS and DD-PBE0. Five of hydrogen's harmonic wavenumbers in crystalline ZnO and In₂O₃ were 5.3% from measured ones in r²SCAN (root mean square, with the stretches' anharmonicity taken out), which just misses our bar of 5%. HSE06's gap of amorphous InGaZnO₄ is 21% under measured ones, and DD-PBE0's and HISS's are 8 to 9% over.", "cell": {"atoms": "In50 Sc10 O90", "side_Å": 12.49, "film's_density_g/cm³": 6.45}, "site": "cell 1, site 101, an O that was chosen at random, apart from its cell's others", "cell's_gap_eV": {"r²SCAN": 1.65, "HSE06": 2.55, "DD-PBE0": 3.21, "HISS": 3.41, "HSE06, relaxed": 2.61}, "calculated_static_permittivity_in_the_correction": 18.0, "charges": [{"charge": "+1", "starting_structures": "60, of which 7 went to another place or bonding", "hydrogen_is": "a hydroxyl", "hydrogen": [{"nearest_O_Å": 1.007, "next_O_Å": 1.63, "between_those_O_Å": 2.62, "nearest_O's_metals": "In at 2.14 Å (7 O), Sc at 2.17 Å (6 O), In at 2.35 Å (6 O)", "Bader_charge_e": 0.63}], "from_the_chosen_site_Å": 2.61, "film's_change": {"furthest_move": "O by 0.56 Å", "move_over_0.5_Å": "1 O"}, "atoms_within_3.5_Å_xyz": "H 0.00 0.00 0.00; O -0.90 -0.22 -0.40; O 1.35 0.25 0.88; Sc -1.55 -2.05 0.58; O 1.43 -1.06 -1.94; Sc 1.05 2.21 1.11; O -0.66 -1.17 2.35; In -0.93 -0.72 -2.48; In 2.88 -0.57 -0.30; Sc 1.48 -1.12 2.41; In -2.99 0.82 -0.24; O 1.71 2.51 -0.78; O 2.22 -2.31 1.05", "H's_wavenumbers_cm⁻¹": [2875, 1097, 1019], "formation_energy_eV": {"r²SCAN": -1.04, "HSE06": -0.89, "DD-PBE0": -0.6, "HISS": -0.54, "HSE06, relaxed": -0.86}, "of_which_the_images'_correction_in_r²SCAN_eV": 0.07, "to_add_for_a_free_energy_eV": {"for its H, against 0.05 bar of H₂": {"100 °C": 0.43}}}, {"charge": "0", "searched_without": "any start from the hydroxyl beside trapped electrons, which with one electron may be a form too, and the lowest", "starting_structures": "2, of which 2 gave electrons to the conduction band", "no_form": "r²SCAN found none here, and the hybrids weren't tried."}, {"charge": "−1", "searched_as": "H⁻ on metal", "starting_structures": "45, of which 2 went to another place or bonding and 7 gave electrons to the conduction band", "hydrogen_is": "H on metal", "hydrogen": [{"nearest_O_Å": 2.306, "its_metals": "In at 1.86 Å (5 O), In at 2.02 Å (5 O), In at 2.43 Å (5 O)", "Bader_charge_e": -0.48}], "from_the_chosen_site_Å": 3.05, "film's_change": {"furthest_move": "O by 0.45 Å", "bonds_made": "1 In–O"}, "atoms_within_3.5_Å_xyz": "H 0.00 0.00 0.00; In -1.39 1.18 0.35; In 1.57 0.15 1.27; O 1.20 -1.87 0.62; In 1.19 1.01 -1.86; O -0.84 1.59 -1.73; O 0.05 1.68 1.94; In -0.16 -2.36 -1.06; O 0.21 -0.87 -2.50; O 2.56 1.32 -0.22; O -2.27 -1.35 -1.47; O -2.25 0.03 2.10; O -1.44 -3.03 0.40; O 0.97 -0.67 3.17; Sc -1.90 -0.01 -2.85", "H's_wavenumbers_cm⁻¹": [1451, 1050, 562], "highest_filled_Kohn–Sham_level_with_over_8%_on_H,_where_near_or_over_the_valence_edge_eV": {"r²SCAN": -1.38, "HSE06": -2.17, "DD-PBE0": -2.82, "HISS": -2.95, "HSE06, relaxed": -2.16}, "formation_energy_eV": {"r²SCAN": 0.83, "HSE06": 0.76, "DD-PBE0": 0.46, "HISS": 0.44, "HSE06, relaxed": 0.73}, "of_which_the_images'_correction_in_r²SCAN_eV": 0.09, "to_add_for_a_free_energy_eV": {"for its H, against 0.05 bar of H₂": {"100 °C": 0.3}}}, {"charge": "−1", "searched_as": "a hydroxyl beside two trapped electrons", "starting_structures": "92, of which 45 gave electrons to the conduction band, 9 went to another place or bonding and 8 trapped their charge elsewhere in the film", "hydrogen_is": "a hydroxyl", "hydrogen": [{"nearest_O_Å": 1.022, "next_O_Å": 1.54, "between_those_O_Å": 2.55, "nearest_O's_metals": "In at 2.20 Å (6 O), In at 2.23 Å (6 O), In at 2.49 Å (4 O)", "Bader_charge_e": 0.62}], "trapped_electrons": {"of_the_highest_filled_level": "In with 4 O has 23% (and gains 0.74 e), In with 5 O has 13% (and gains 0.36 e)", "closest_of_those_metals": "In–In at 2.81 Å, against 3.42 in the perfect film"}, "from_the_chosen_site_Å": 3.1, "film's_change": {"furthest_move": "O by 1.94 Å", "move_over_0.5_Å": "14 O and 4 In", "bonds_broken": "10 In–O", "bonds_made": "10 In–O and 2 Sc–O"}, "atoms_within_3.5_Å_xyz": "H 0.00 0.00 0.00; O -0.99 -0.25 0.01; O 1.48 0.31 -0.28; In -0.56 -2.40 -0.11; In -1.74 1.76 -0.62; O 1.32 -2.04 0.93; O -0.17 2.50 0.90; Sc 1.51 1.10 -2.14; In 1.85 2.02 0.91; In 0.41 -0.94 2.79; O -0.33 1.96 -2.22; O -1.24 -2.08 1.97; In 2.88 -1.39 -0.36; In -2.67 -0.48 1.83; O 1.29 0.98 2.87; O -1.31 0.43 3.18", "H's_wavenumbers_cm⁻¹": [2599, 1308, 996], "trapped_electrons'_Kohn–Sham_level_eV": {"r²SCAN": -0.3, "HSE06": -0.76, "DD-PBE0": -1.39, "HISS": -1.18, "HSE06, relaxed": -0.91}, "formation_energy_eV": {"r²SCAN": 0.0, "HSE06": -0.2, "DD-PBE0": -0.5, "HISS": -0.47, "HSE06, relaxed": -0.26}, "of_which_the_images'_correction_in_r²SCAN_eV": 0.07, "relaxed_at_+1,_in_r²SCAN_at_the_lower_cutoff": {"over_the_form_given_at_+1_eV": 0.53, "film's_furthest_atom_from_its_first_place_Å": 1.79}}], "level_(+1/−1)_from_the_conduction_edge_eV": {"r²SCAN": 0.52, "HSE06": 0.35, "DD-PBE0": 0.05, "HISS": 0.04, "HSE06, relaxed": 0.3}, "that_level_with_each_form_at_−1_eV": {"searched as H⁻ on metal": {"r²SCAN": 0.93, "HSE06": 0.83, "DD-PBE0": 0.53, "HISS": 0.49, "HSE06, relaxed": 0.79}, "searched as a hydroxyl beside two trapped electrons": {"r²SCAN": 0.52, "HSE06": 0.35, "DD-PBE0": 0.05, "HISS": 0.04, "HSE06, relaxed": 0.3}}, "stable_charge_at_the_conduction_edge,_before_any_hop": {"r²SCAN": "+1", "HSE06": "+1", "DD-PBE0": "+1", "HISS": "+1", "HSE06, relaxed": "+1"}, "those_methods_agree_on_it": true, "notes": ["In the second form at −1, the film doesn't go back once the defect is undone, but in r²SCAN stays 0.66 eV over where it began."], "note_on_the_runs": "A run of rough relaxations has up to four, with the time of all and the steps of the longest.", "run_times": ["rough r²SCAN relaxations of a search, in our DFT code, 59 runs (150 to 151 atoms): 57 to 2,081 s each on 4 vCPUs (AMD EPYC, AMD EPYC 9755, Intel Xeon).", "relaxations with a learned potential, and not DFT, 2 runs (151 atoms): 6 to 7 s each on one shared H100.", "r²SCAN relaxation and single point, in our DFT code, 5 runs (150 to 151 atoms): 223 to 746 s each on 8 vCPUs (AMD EPYC, Intel Xeon).", "single points in HSE06, DD-PBE0, HISS, with the search for lower states, in our DFT code, 3 runs (151 atoms): 59 to 65 s each on one H100.", "HSE06 relaxation and single point, in our DFT code, 3 runs (151 atoms): 20 to 27 s each on one H100.", "r²SCAN force constants by finite differences, in our DFT code, 3 runs (151 atoms): 298 to 1,088 s each on 8 vCPUs (AMD EPYC, Intel Xeon).", "the molecule H₂ in each method, in our DFT code (2 atoms): 141 s on 8 vCPUs (AMD EPYC).", "single points in HSE06, DD-PBE0, HISS, with the search for lower states, in our DFT code (150 atoms): 1,077 s on 16 vCPUs (Intel Xeon).", "HSE06 relaxation and single point, in our DFT code (150 atoms): 350 s on 16 vCPUs (AMD EPYC).", "single points in r²SCAN, HSE06, DD-PBE0, HISS, with the search for lower states, in our DFT code (150 atoms): 2,241 s on 32 vCPUs (AMD EPYC).", "single points in HSE06, with the search for lower states, in our DFT code (150 atoms): 34 s on one H100."]}